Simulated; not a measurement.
{"formula": "PbPtPuO6", "space_group": "P-31c", "property": "Bader charges", "method": {"name": "r²SCAN, with Bader's analysis of the density", "program": "our DFT code", "known_error": "In our tests on over 100 crystals, our DFT code's and VASP's mean charges of an element differed by 0.01 e in the median, and by about 0.3 e at most, in perchlorates, where our DFT code's match a calculation with all the electrons."}, "notes": ["A Bader charge is not an oxidation state: in a salt it's usually smaller, and in an alloy it also counts how the atoms share the space.", "Our own script averages the atoms' charges, and gives any maximum of the density on a bond between two like atoms of a non-metal or metalloid to those atoms.", "The values leave out spin–orbit coupling.", "The remaining notes are on the crystal's structure and ground state.", "Where empty 5f levels set the gap, that in r²SCAN can be far narrower than a hybrid functional's, and we haven't tested it against measurement."], "structure": {"cell": {"a": 5.29, "c": 11.11}, "sites": [["Pb", "2b", 0, 0, 0], ["Pt", "2c", "1/3", "2/3", 0.25], ["Pu", "2d", "2/3", "1/3", 0.25], ["O", "12i", 0.0067, 0.362, 0.1482]], "relaxed_in": "r²SCAN", "starting_structure": "a calculated one from the Alexandria database"}, "values": {"mean_charges_e": {"Pb": 1.57, "Pt": 1.62, "Pu": 2.59, "O": -0.96}, "mean_basin_volumes_Å3": {"Pb": 22.0, "Pt": 12.6, "Pu": 14.0, "O": 14.3}}, "ground_state": {"method": "r²SCAN", "program": "our DFT code", "energy_above_hull_meV_per_atom": 182, "magnetic_order": "none"}, "run_times": {"this_property": ["Our DFT code, r²SCAN single point with Bader charges (18 atoms, 196 k-points): 34 s on 4 vCPUs (Intel Xeon)."]}}